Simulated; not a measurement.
{"formula": "La2CuSbS5", "space_group": "Ima2", "property": "spontaneous polarisation and its reversal", "method": {"name": "r²SCAN, by the Berry phase along a path from a relaxed non-polar structure, at 0 K", "program": "The DFT code, with our own scripts for that structure, the path, the branch and the barrier", "known_error": "The error of these figures isn't known, since our tests against measurement counted no such run."}, "notes": ["Of four far references that were found, DFT was given only the two that a learned potential, PET-OMat, chose after relaxing each itself. No value here is the potential's.", "References were sought only in the crystal's primitive cell. An antipolar order that needs a larger cell wasn't tried, and could lie far lower, even below the crystal.", "The search can miss a real ferroelectric, as in our tests it did NaNO₂, which reverses by turning its groups.", "The values leave out spin–orbit coupling.", "The remaining notes are on the crystal's structure and ground state.", "r²SCAN puts Cu's and Ag's filled d levels too high, so such a compound's gap is typically 0.6 to 1.1 eV too narrow, and can close."], "caution": "Some of these results are doubtful; see the notes after them.", "values": {"spontaneous_polarisation_μC_per_cm2": null, "switching_barrier_upper_bound_meV_per_atom": null, "polar_well_depth_upper_bound_meV_per_atom": null, "ideal_switching_field_upper_bound_MV_per_cm": null}, "structure": {"cell": {"a": 13.302, "b": 7.603, "c": 7.71}, "sites": [["La", "4a", 0, 0, 0], ["La", "4b", 0.25, 0.1372, 0.387], ["Cu", "4a", 0, 0, 0.5357], ["Sb", "4b", 0.25, 0.6766, 0.2217], ["S", "4b", 0.25, 0.5111, 0.4994], ["S", "8c", 0.1019, 0.6574, 0.8327], ["S", "8c", 0.1044, 0.1815, 0.6717]], "relaxed_in": "r²SCAN", "starting_structure": "a calculated one from the Materials Project"}, "ground_state": {"method": "r²SCAN", "program": "dft", "energy_above_hull_meV_per_atom": 2, "magnetic_order": "none"}, "notes_on_the_results": {"notes": ["This run failed a check, so its figures are only in these notes, as calculated, and aren't given as values. The route that was found is so long and so high that it says little of the crystal's own polarisation.", "The polarisation came out as 27.7 μC/cm², along +c. The polarisation is the change from the reference, a non-polar structure halfway to the reversed crystal, on the one branch that the Berry phase follows over 11 points of a path from there to the crystal, which are interpolated and not relaxed. It is the charge that this route carries, and one that moves other atoms, or turns whole molecules, can give another size or the opposite sign.", "Relaxed with its symmetry held, the reference has space group Imma, and came out 236 meV per atom above the crystal.", "With its own axes and origin, it has a = 7.729 Å, b = 13.729 Å and c = 8.257 Å, with La at 4a (0, 0, 0), La at 4c (0.25, 0.25, 0.25), Cu at 4b (0, 0, 0.5), Sb at 4e (0, 0.25, 0.6967), S at 4e (0, 0.25, 0.9918), S at 8g (0.25, 0.6064, 0.25) and S at 8h (0, 0.1047, 0.3113).", "From the reference to the crystal, the crystal's sites move along the polarisation by La1 −0.78, La2 +0.27, Cu −0.51, Sb +0.93, S1 −0.79, S2 −0.15 and S3 +0.54 Å, measured from the mean of the S atoms.", "Barrier to reversal: 236 meV per atom, since the reference is the top of the path. Another route could be easier.", "Ideal switching field: 83.3 MV/cm, from the path's steepest slope of the energy against the polarisation, with the whole crystal turning over at once. Real crystals switch at far lower fields, by moving the walls between domains, if they don't break down first.", "The path has a gap at every point that was calculated, and the reference's is 0.39 eV.", "Another reference, in space group C2/m, lies 252 meV per atom above the crystal. It gives no polarisation, since it has no gap, or one under 0.15 eV, in r²SCAN (whose gaps are usually too narrow).", "The search found only far references, which take a large shear, or a shift of over 1.2 Å for some atom or 0.56 Å as a root mean square. A real crystal may well not switch by so long a route."]}, "run_times": {"this_property": ["The learned potential PET-OMat, screening of polarisation-switching paths (18 atoms, 4 paths): 30 s on 4 vCPUs (AMD EPYC).", "r²SCAN relaxation (18 atoms, 3×3×3 k-mesh, 9 steps): 36 s on 4 vCPUs (AMD EPYC).", "r²SCAN relaxation, 4 runs (18 atoms): from 10 s (48 k-points, 2 steps) to 19 s (48 k-points, 5 steps) on 16 vCPUs (AMD EPYC), summing to 65 s.", "r²SCAN single point, 2 runs (18 atoms): 13 s (5×5×5 k-mesh) and 26 s (224 k-points) on 16 vCPUs (AMD EPYC).", "r²SCAN single point with band energies, 2 runs (18 atoms, 72 k-points): 12 s (bands at 23 k-points) and 20 s (bands at 76 k-points) on 16 vCPUs (AMD EPYC).", "r²SCAN single point with Berry-phase polarisation, 7 runs (18 atoms, 5×5×5 k-mesh): 54 to 86 s each on 16 vCPUs (AMD EPYC), summing to 7.3 min.", "r²SCAN single point with Berry-phase polarisation, 4 runs (18 atoms, 5×5×5 k-mesh): 2.2 to 2.7 min each on 4 vCPUs (AMD EPYC), summing to 10 min.", "Together these used 3.3 vCPU-hours."]}}